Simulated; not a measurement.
{"formula": "CsCeS2F", "space_group": "P2_1/m", "property": "refractive index and optical absorption", "method": {"name": "r²SCAN+rVV10 by independent particles, moved to HSE06's gap, without excitons, local fields, phonons or spin–orbit coupling", "program": "dft", "known_error": "In our tests on 54 crystals with direct gaps over 1.2 eV, it missed the refractive index measured below the gap by 3% on average, while Abbe numbers were about a quarter too high, and absorption near the edge was often only half the measured."}, "notes": ["r²SCAN+rVV10 misplaces the f levels of Ce, so the transitions from or to them are unreliable.", "The onsets share the error of HSE06's gap. In our three tests on gaps that end in an empty f level, HSE06 without spin–orbit coupling lay 0 to 1.1 eV above the measured optical gap.", "The remaining notes are on the crystal's structure and ground state.", "The gap in r²SCAN+rVV10 is typically 20 to 30% too narrow, by our tests."], "caution": "Some of these results are doubtful; see the notes after them.", "values": {"refractive_index_at_long_wavelengths": 2.11, "electronic_permittivity": 4.44, "refractive_index_at_589_nm": 2.31, "refractive_index_at_589_nm_by_polarisation": {"at 8° from a": 2.02, "nearly perpendicular to the ab plane": 2.28, "along b": 2.59}, "birefringence_at_long_wavelengths": 0.391, "birefringence_at_589_nm": 0.576, "abbe_number": null, "onset_of_direct_absorption_at_1_per_μm_eV": 2.7, "onset_above_band_gap_eV": 0.28, "onset_of_direct_absorption_at_10_per_μm_eV": 2.76, "direct_absorption_at_589_nm_per_μm": 0, "efficiency_of_an_ideal_solar_cell_0.5_μm_thick_by_direct_absorption_percent": 8.0}, "structure": {"cell": {"a": 8.186, "b": 4.132, "c": 9.173, "beta": 106.51}, "sites": [["Cs", "2e", 0.2055, 0.25, 0.3073], ["Ce", "2e", 0.3223, 0.25, 0.8264], ["S", "2e", 0.6618, 0.25, 0.3561], ["S", "2e", 0.6716, 0.25, 0.9695], ["F", "2e", 0.0512, 0.25, 0.7681]], "relaxed_in": "r²SCAN+rVV10", "starting_structure": "a calculated one from the Alexandria database"}, "ground_state": {"method": "r²SCAN+rVV10", "program": "dft", "energy_above_hull_meV_per_atom": 56, "magnetic_order": "none"}, "notes_on_the_results": {"notes": ["Every transition is moved up by 1.13 eV, which makes the least direct gap 2.59 eV, as in HSE06. The band gap in HSE06 is 2.41 eV, and without phonons nothing is absorbed between the two.", "The transition across r²SCAN+rVV10's least direct gap, at Γ, is forbidden or nearly so: its Kane energy 2|p|²/m is under 0.01 eV. The first transition at that point whose mean Kane energy is 1 eV or more lies 2.57 eV higher.", "Some polarisation reaches 1 per μm at 2.69 eV, and at 2.80 eV all of them do, a spread of 0.11 eV. The first polarisation lies along b and the last at 33° from c, 90° apart.", "Up to 10 eV, the mean ε₂, smoothed by 0.1 eV, has 5 peaks, of which the lowest in energy and the most prominent are 4.3 at 3.2 eV, 2.6 at 4.8 eV, 4.6 at 7.3 eV and 4.7 at 9.0 eV.", "The mean index rises by 0.2958 from 656 to 486 nm, for an Abbe number of 4.4, which doesn't count, since the crystal absorbs at or near those wavelengths.", "Sunlight (AM1.5G) offers 7.3 mA/cm² above the band gap of 2.41 eV, of which a film 500 nm thick on a mirror, with no reflection at its front, absorbs 4.2 by direct transitions. With only the radiative loss of a perfect absorber with that gap, a film's efficiency would be 8.0%.", "Spin–orbit coupling, which is left out, narrows the band gap by 0.09 eV, and may move the onsets by as much."]}, "run_times": {"this_property": ["HSE06 single point with band energies (10 atoms, 48 k-points, bands at 6 k-points): 3.6 min on 16 vCPUs (AMD EPYC).", "r²SCAN+rVV10 single point with independent-particle optics (10 atoms, 60 k-points, 30-point k-mesh for the optics, 117 bands, k·p interpolation between the k-points): 2.4 min on 4 vCPUs (Intel Xeon).", "r²SCAN+rVV10 single point with independent-particle optics (10 atoms, 60 k-points, 1 k-point for the optics, 41 empty bands): 35 s on 4 vCPUs (AMD EPYC).", "Together these used 70 vCPU-minutes."]}}